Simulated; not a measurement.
{"formula": "SrMnNiP2", "space_group": "I-4m2", "property": "plasma frequency and Fermi velocity", "method": {"name": "r²SCAN", "program": "The DFT code and BoltzTraP2 26.3.1", "known_error": "In our tests on 28 metals, its plasma frequencies missed the measured ones by 13% in the median and were mostly too high, most of all in the magnets Fe and FeSn, at 1.7 and 2.6 times the measured."}, "notes": ["BoltzTraP2 interpolated the bands from 210 irreducible k-points. The sums over the Fermi surface are at 300 K, without spin–orbit coupling. The plasma frequency is Drude's, unscreened. All electrons are taken to have one mean free path λ, which isn't calculated. Correlations that make electrons heavier are left out.", "These are the figures of the magnetic order that is given, and can change much with that order.", "The remaining notes are on the crystal's structure and ground state.", "r²SCAN can give a metal moments that are too large, or that the real one lacks, and can choose the wrong order."], "structure": {"cell": {"a": 3.894, "c": 11.815}, "sites": [["Sr", "2a", 0, 0, 0], ["Mn", "2c", 0, 0.5, 0.25], ["Ni", "2d", 0, 0.5, 0.75], ["P", "4e", 0, 0, 0.3542]], "relaxed_in": "r²SCAN", "starting_structure": "a calculated one from the Open Quantum Materials Database"}, "values": {"plasma_frequency_eV": 3.45, "rms_fermi_velocity_1e5_m_per_s": 4.9, "resistivity_times_mean_free_path_1e-16_ohm_m2": 21.0, "lowest_plasma_frequency_eV": 2.9, "highest_plasma_frequency_eV": 3.7, "resistivity_times_mean_free_path_along_best_axis_1e-16_ohm_m2": 17.6, "resistivity_times_mean_free_path_along_worst_axis_1e-16_ohm_m2": 34.6, "spin_polarisation_of_current_percent": 100}, "ground_state": {"method": "r²SCAN", "program": "dft", "energy_above_hull_meV_per_atom": 38, "magnetic_order": "ferromagnetic"}, "notes_on_the_results": {"notes": ["The plasma frequency is 3.70 eV in the ab plane and 2.90 along c, with a root mean square of 3.45.", "The resistivity times λ is 17.6 × 10⁻¹⁶ Ω m² in the ab plane and 34.6 along c, with a harmonic mean of 21.0.", "The mean plasma frequency is 3.45 eV for the majority spin and 0.03 eV for the minority spin, which add in squares. In these sums the two spins have 0.34 and 0.00 states per eV and atom. With one relaxation time, the current's spin polarisation is 100%, in favour of the majority spin."]}, "run_times": {"this_property": ["r²SCAN single point with band energies, 3 runs (5 atoms, 1,568 k-points, spin-polarised): from 13 s (bands at 87 k-points) to 19 s (bands at 320 k-points) on 16 vCPUs (AMD EPYC), summing to 47 s.", "BoltzTraP2, band interpolation and Boltzmann transport, 2 runs (5 atoms, 9 bands): 9 s (210 irreducible k-points) and 10 s (87 irreducible k-points) on 4 vCPUs (AMD EPYC).", "Together these used 14 vCPU-minutes."]}}